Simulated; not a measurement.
{"formula": "RbLiY2Se4", "space_group": "Cmcm", "property": "effective masses", "method": {"name": "r²SCAN+rVV10 without spin–orbit coupling or phonons, as the bare bands' conductivity masses, averaged over each edge's carriers at 300 K", "program": "The DFT code and BoltzTraP2 26.3.1", "known_error": "In our tests against HSE06 with spin–orbit coupling, r²SCAN's mean masses were 8% off for the electrons of 12 semiconductors and 13% off for the holes of nine, which were mostly too light."}, "notes": ["A carrier's mass is the harmonic mean over directions.", "The distance to the next band is the least at one k-point, among the states within 0.1 eV of the edge.", "Coordinates of k are in the reciprocal axes of the conventional cell.", "The remaining notes are on the crystal's structure and ground state.", "The gap in r²SCAN+rVV10 is typically 20 to 30% too narrow, by our tests."], "values": {"electron_mass_mₑ": 0.55, "electron_masses_by_direction_mₑ": {"along a": 0.28, "along b": 0.77, "along c": 1.8}, "electron_density_of_states_mass_mₑ": 0.71, "effective_density_of_conduction_states_at_300_K_per_cm3": 1.5e+19, "conduction_bottom_at": "zone-boundary point k = (0, 1, 0)", "distance_to_the_next_conduction_band_eV": 0.0, "hole_mass_mₑ": 1.1, "hole_masses_by_direction_mₑ": {"along c": 0.66, "along a": 1.2, "along b": 2.1}, "hole_density_of_states_mass_mₑ": 1.8, "effective_density_of_valence_states_at_300_K_per_cm3": 5.9e+19, "valence_top_at": "Γ", "distance_to_the_next_valence_band_eV": 0.0}, "structure": {"cell": {"a": 4.181, "b": 14.001, "c": 14.512}, "sites": [["Rb", "4c", 0, 0.1087, 0.25], ["Li", "4c", 0, 0.8316, 0.25], ["Y", "8f", 0, 0.3659, 0.0615], ["Se", "4a", 0, 0, 0], ["Se", "4c", 0, 0.4242, 0.25], ["Se", "8f", 0, 0.2636, 0.6073]], "relaxed_in": "r²SCAN+rVV10", "starting_structure": "a calculated one from the Alexandria database"}, "ground_state": {"method": "r²SCAN+rVV10", "program": "dft", "energy_above_hull_meV_per_atom": 19, "magnetic_order": "none"}, "run_times": {"this_property": ["r²SCAN+rVV10 single point with band energies, 6 runs (16 atoms, 24 k-points): from 5 s (bands at 40 k-points) to 70 s (bands at 320 k-points) on 16 vCPUs, summing to 3.3 min.", "BoltzTraP2, band interpolation and Boltzmann transport (16 atoms, 7 bands, 642 irreducible k-points): 20 s on 4 vCPUs (Intel Xeon).", "Together these used 54 vCPU-minutes."]}}